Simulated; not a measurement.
{"formula": "K3NaCr2O8", "space_group": "P-3m1", "property": "effective masses", "method": {"name": "r²SCAN without spin–orbit coupling or phonons, as the bare bands' conductivity masses, averaged over each edge's carriers at 300 K", "program": "The DFT code and BoltzTraP2 26.3.1"}, "notes": ["A carrier's mass is the harmonic mean over directions.", "The distance to the next band is the least at one k-point, among the states within 0.1 eV of the edge.", "The remaining notes are on the crystal's structure and ground state.", "In a chromate or an alkali metal's vanadate, the gap in r²SCAN can be too wide, as four were by 15 to 23% in our tests."], "caution": "Some of these results are doubtful; see the notes after them.", "structure": {"cell": {"a": 5.814, "c": 7.478}, "sites": [["K", "1a", 0, 0, 0], ["K", "2d", "1/3", "2/3", 0.3386], ["Na", "1b", 0, 0, 0.5], ["Cr", "2d", "1/3", "2/3", 0.7762], ["O", "2d", "1/3", "2/3", 0.9928], ["O", "6i", 0.1802, 0.8198, 0.6983]], "relaxed_in": "r²SCAN", "starting_structure": "a measured one from the Crystallography Open Database"}, "values": {"electron_mass_mₑ": 8.2, "electron_masses_by_direction_mₑ": {"in the ab plane": 7.1, "along c": 12}, "electron_density_of_states_mass_mₑ": 14, "effective_density_of_conduction_states_at_300_K_per_cm3": 1.3e+21, "conduction_bottom_at": "M", "distance_to_the_next_conduction_band_eV": 0.0, "hole_mass_mₑ": 5.5, "hole_masses_by_direction_mₑ": {"in the ab plane": 4.7, "along c": 8.1}, "hole_density_of_states_mass_mₑ": 16, "effective_density_of_valence_states_at_300_K_per_cm3": 1.6e+21, "valence_top_at": "Γ", "distance_to_the_next_valence_band_eV": 0.0}, "ground_state": {"method": "r²SCAN", "program": "dft", "energy_above_hull_meV_per_atom": 0, "magnetic_order": "none"}, "notes_on_the_results": {"notes": ["The valence band comes within 0.02 eV of its top at M too."], "on_the_method": {"known_error": "We have no test on bands as narrow as its electrons' and holes', whose masses depend strongly on the functional, and whose real carriers often hop as small polarons."}}, "run_times": {"this_property": ["r²SCAN single point with band energies, 2 runs (14 atoms, 48 k-points): 7 s (bands at 2 k-points) and 12 s (bands at 38 k-points) on 4 vCPUs (AMD EPYC).", "r²SCAN single point with band energies, 4 runs (14 atoms, 48 k-points): from 7 s (bands at 239 k-points) to 16 s (bands at 320 k-points) on 16 vCPUs (AMD EPYC), summing to 45 s.", "BoltzTraP2, band interpolation and Boltzmann transport (14 atoms, 10 bands, 470 irreducible k-points): 8 s on 4 vCPUs (AMD EPYC).", "Together these used 14 vCPU-minutes."]}}